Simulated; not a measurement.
{"formula": "La4Pd2Ag5", "space_group": "P2/m", "property": "optical response and colour of a metal", "method": {"name": "r²SCAN", "program": "dft", "known_error": "In our tests on 21 metals, its reflectance near 633 nm missed the measured one by 4 percentage points in the median, but by 19 to 28 in copper, TiN and AuAl₂, and in an earlier test by 38 in VN."}, "notes": ["The spectrum is that of independent particles, without local fields or spin–orbit coupling. The free electrons' damping isn't calculated, but taken as 0.1 eV. The transitions between bands are smeared by 0.1 eV, and their lifetimes, which would smooth peaks and dips, are left out.", "A reflectance is a flat surface's at normal incidence, and the colour is that of its mirror reflection in daylight. They and ε are means over polarisations. The film is free-standing and has that mean ε, and the sunlight is AM1.5G. The sphere is far smaller than the wavelength, and a value for a range is a mean over photon energy.", "r²SCAN puts the filled d bands of Ag too high, so any transitions from them begin too low, in a true metal by some tenths of an eV. r²SCAN misplaces the f levels of La, so the transitions from or to them are unreliable.", "The lowest plasmon is taken as the first energy at which ε₁ rises through zero with an ε₂ under 2, or under 5 if that zero is sharp. The strongest peak of energy loss can lie far higher. Over 8 eV ε₁ often grazes zero, so the plasmon can be many eV wide, and another zero could have counted. Its energy hasn't been tested against measurement."], "values": {"unscreened_plasma_energy_of_free_electrons_eV": 3.01, "least_unscreened_plasma_energy_over_polarisations_eV": 2.7, "polarisation_of_plasmon_and_onset": "in the direction in which the crystal conducts best", "lowest_plasmon_eV": 10.2, "interband_onset_eV": null, "reflectance_percent": {"450 nm": 42, "550 nm": 49, "633 nm": 56, "650 nm": 57}, "permittivity_at_633_nm": {"ε1": -5.5, "ε2": 12}, "interband_ε2": {"0.5 eV": 84, "0.75 eV": 44, "1 eV": 36, "1.25 eV": 25, "1.5 eV": 19, "2 eV": 11, "3 eV": 9.1, "5 eV": 5.7}, "plasmonic_quality_−ε1/ε2_at_633_nm": 0.46, "colour_CIELAB": {"L*": 76, "a*": 3, "b*": 7, "C*": 8}, "sunlight_absorbed_by_an_opaque_piece_percent": 41, "daylight_through_a_10_nm_film_percent": 40, "width_of_hyperbolic_range_eV": 0.0, "absorption_of_a_small_sphere_in_water_um2_per_um3": {"400 to 700 nm": 25, "700 to 1350 nm": 6.4}, "mean_interband_ε2_from_800_to_2500_nm": 38}, "structure": {"cell": {"a": 7.491, "b": 3.99, "c": 9.215, "beta": 94.67}, "sites": [["La", "2m", 0.2556, 0, 0.5725], ["La", "2m", 0.3067, 0, 0.1381], ["Pd", "2n", 0.4279, 0.5, 0.3564], ["Ag", "1b", 0, 0.5, 0], ["Ag", "2n", 0.0453, 0.5, 0.3164], ["Ag", "2n", 0.3227, 0.5, 0.8589]], "relaxed_in": "r²SCAN", "starting_structure": "a calculated one from the Alexandria database"}, "ground_state": {"method": "r²SCAN", "program": "dft", "energy_above_hull_meV_per_atom": 62, "magnetic_order": "none"}, "notes_on_the_results": {"notes": ["The free electrons' plasma energy is 3.01 eV (3.2 along b, 3.1 at 17° from c and 2.7 at 22° from a). The plasmon is given for light polarised in the direction in which the crystal conducts best. That polarisation's ε₁ first rises through zero at 2.14 eV, but with an ε₂ of 9.2 that is too damped to count as a plasmon. The lowest zero that is sharp, or has little loss, is the plasmon at 10.20 eV.", "For light polarised in the direction in which the crystal conducts best, the ε₂ of the transitions between bands is already over 1 at 0.3 eV, the lowest energy that is looked at, so no onset is given. A clear window, in which it stays under 1 just above the plasmon, is looked for only where the plasmon lies under 5 eV.", "At 633 nm, by axis, ε is −8.6 + 14i along c, −5.6 + 12i perpendicular to the bc plane and −2.3 + 9.7i along b. Depending on the polarisation, the reflectance runs from 47 to 63%, a contrast of 15 points by the unrounded values.", "The absorption of a small sphere of it in water has no strong, clear peak between 0.5 and 5 eV, but rises to 70 μm² per μm³ by 5 eV. The sphere's plasmon needs ε₁ near −3.5 and a small ε₂.", "From 2.15 eV to 3.78 eV, ε₁ is negative for one polarisation and positive for another, and that is the widest of several such stretches. But to count as hyperbolic it has to be larger in size than ε₂ in both, and no such range is 0.05 eV wide. Within that stretch it comes nearest at 2.64 eV, where ε is −2.2 + 8.0i at 16° from c and 2.5 + 9.9i along b."]}, "run_times": {"this_property": ["r²SCAN single point with independent-particle optics (11 atoms, 240 k-points, 120-point k-mesh for the optics, 225 bands, k·p interpolation between the k-points): 70 s on 16 vCPUs (AMD EPYC)."]}}